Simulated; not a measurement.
{"formula": "PtAuZn", "space_group": "P2/m", "property": "optical response and colour of a metal", "method": {"name": "r²SCAN", "program": "dft", "known_error": "In our tests on 21 metals, its reflectance near 633 nm missed the measured one by 4 percentage points in the median, but by 19 to 28 in copper, TiN and AuAl₂, and in an earlier test by 38 in VN."}, "notes": ["The spectrum is that of independent particles, without local fields or spin–orbit coupling. The free electrons' damping isn't calculated, but taken as 0.1 eV. The transitions between bands are smeared by 0.1 eV, and their lifetimes, which would smooth peaks and dips, are left out.", "A reflectance is a flat surface's at normal incidence, and the colour is that of its mirror reflection in daylight. They and ε are means over polarisations. The film is free-standing and has that mean ε, and the sunlight is AM1.5G. The sphere is far smaller than the wavelength, and a value for a range is a mean over photon energy.", "r²SCAN puts the filled d bands of Au too high, so any transitions from them begin too low, in a true metal by some tenths of an eV.", "The lowest plasmon is taken as the first energy at which ε₁ rises through zero with an ε₂ under 2, or under 5 if that zero is sharp."], "values": {"unscreened_plasma_energy_of_free_electrons_eV": 6.68, "least_unscreened_plasma_energy_over_polarisations_eV": 5.79, "polarisation_of_plasmon_and_onset": "in the direction in which the crystal conducts best", "lowest_plasmon_eV": null, "interband_onset_eV": null, "reflectance_percent": {"450 nm": 55, "550 nm": 60, "633 nm": 64, "650 nm": 65}, "permittivity_at_633_nm": {"ε1": -8.3, "ε2": 17}, "interband_ε2": {"0.5 eV": 45, "0.75 eV": 34, "1 eV": 24, "1.25 eV": 19, "1.5 eV": 18, "2 eV": 16, "3 eV": 9.3, "5 eV": 6.3}, "plasmonic_quality_−ε1/ε2_at_633_nm": 0.5, "colour_CIELAB": {"L*": 82, "a*": 1, "b*": 5, "C*": 5}, "sunlight_absorbed_by_an_opaque_piece_percent": 33, "daylight_through_a_10_nm_film_percent": 27, "width_of_hyperbolic_range_eV": 0.0, "absorption_of_a_small_sphere_in_water_um2_per_um3": {"400 to 700 nm": 21, "700 to 1350 nm": 4.6}, "mean_interband_ε2_from_800_to_2500_nm": 26}, "structure": {"cell": {"a": 4.66, "b": 2.915, "c": 6.814, "beta": 93.82}, "sites": [["Pt", "2m", 0.2944, 0, 0.6496], ["Au", "1a", 0, 0, 0], ["Au", "1e", 0.5, 0.5, 0], ["Zn", "2n", 0.1987, 0.5, 0.3374]], "relaxed_in": "r²SCAN", "starting_structure": "a calculated one from the Alexandria database"}, "ground_state": {"method": "r²SCAN", "program": "dft", "energy_above_hull_meV_per_atom": 83, "magnetic_order": "none"}, "notes_on_the_results": {"notes": ["The free electrons' plasma energy is 6.68 eV (7.6 at 26° from a, 6.5 along b and 5.8 at 22° from c). The plasmon is given for light polarised in the direction in which the crystal conducts best. That polarisation's ε₁ first rises through zero at 5.26 eV, but with an ε₂ of 5.9 that is too damped to count as a plasmon. That polarisation has no plasmon up to 24 eV.", "For light polarised in the direction in which the crystal conducts best, the ε₂ of the transitions between bands is already over 1 at 0.3 eV, the lowest energy that is looked at, so no onset is given.", "At 633 nm, by axis, ε is −12 + 10i at 25° from a, −8.5 + 19i along b and −4.7 + 21i at 22° from c. Depending on the polarisation, the reflectance runs from 59 to 71%, a contrast of 11 points by the unrounded values.", "The absorption of a small sphere of it in water has no strong, clear peak between 0.5 and 5 eV, but rises to 66 μm² per μm³ by 5 eV. The sphere's plasmon needs ε₁ near −3.5 and a small ε₂.", "From 5.03 eV to 7.17 eV, ε₁ is negative for one polarisation and positive for another, and that is the widest of several such stretches. But to count as hyperbolic it has to be larger in size than ε₂ in both, and no such range is 0.05 eV wide. Within that stretch it comes nearest at 5.68 eV, where ε is −0.47 + 6.3i at 18° from c and 0.76 + 6.2i along b."]}, "run_times": {"this_property": ["r²SCAN single point with independent-particle optics (6 atoms, 660 k-points, 330-point k-mesh for the optics, 90 bands, k·p interpolation between the k-points): 1.8 min on 4 vCPUs (Intel Xeon)."]}}